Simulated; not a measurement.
{"material": "Hf0.5Zr0.5O2 with Zn on 3.12% of the cation sites and compensating vacancies on 1.56% of the O sites, as a (111) film at 0% biaxial strain", "series": ["Hf0.5Zr0.5O2 with 1 X on cation sites and 1 anion vacancy, in a cell of 32 formula units, as a (111) film at 0% strain: the element X changes", "Hf0.5Zr0.5O2 with 1 Zn on cation sites and 1 anion vacancy, in a cell of 32 formula units, as a (111) film: the strain changes"], "method": "Plane-wave PAW DFT in our DFT code, with static nuclei, in a neutral periodic cell of 32 formula units, Zr16Hf15ZnO63. Structures were searched with the learned potential PET-MAD, which also proposed the steps, and relaxed on r²SCAN+rVV10's forces at the k-point (¼, ¼, ¼). Values in r²SCAN, PBEsol and LDA are each relaxed again in that functional, on its own lattice, and HSE06's are single points on the r²SCAN+rVV10 structures. Energies, gaps and charges are taken on four k-points that include Γ, after a search for lower electronic states, which also tries spin in the main method, and in the others if the gap is narrow. A gap is between the last filled and the first empty level there, a defect's included. The smooth cutoff is centred at 570 eV, or 510 eV in HSE06. The film is a bulk cell with no surfaces, whose plane is held at this strain from the same composition's stress-free polar phase (positive is tensile). It can stretch and shear out of that plane. The polar phase's long axis is a, its polar and spacer layers alternate along b, and its polar axis is c. Space groups are those of the pure oxides. The starting state was tested for a plateau by relaxing its atoms further, towards 0.001 eV/Å, and then its cell if they moved, and any fall of over 0.5 meV per formula unit was kept. The reversed states and any minimum on a route weren't tested so. The cations are in one fixed quasi-random arrangement. Coordinations are Hoppe's effective ones, with their weighted bond lengths. The dopants' and vacancies' sites aren't searched again in the reversed state, so it can differ in energy. Uniform reversal is a climbing elastic band on which the rows of anions along c are held in step, as is the ions' net shift along a and b. The atoms are otherwise free. A barrier is its top over the starting state. That top wasn't tested for a second unstable direction, so a lower way may lie beside it. The polarisation is half the charge that a reversal moves along c, by Berry phases. Those phases, and the images' and the reversed state's energies, are at (¼, ¼, ¼). The steepest slope is the field along c at which the band's own path would run downhill throughout. Nothing is relaxed in a field, so it only estimates the intrinsic coercive field. Real films switch by nuclei and moving walls, at lower fields. The free path holds no atoms, and its barrier depends on the cell's size. It was searched with PET-MAD, on which its way between the saddles rests. The other methods have only the saddle that is highest in the main one.", "known_errors": ["The checks against measurements give mean differences, for r²SCAN+rVV10 unless another method is named. Our marks were set beforehand. A value's is in brackets, and changes between compositions or stresses have to be within 50% of their size, with 80% going the right way.", "The polarisation by the tetragonal route, against spontaneous ones inferred from Y-doped HfO2 films: 12% off on 3 values (mark 20%). This met our marks.", "That polarisation, against √3 times the remanent one of (111) HfO2 films with Ce, Y or Zr: 2.1 times as large on 5 values (mark 20%); the changes are 46% off; 2 of 2 go the right way. This missed our marks. A remanent value counts only the part of a film that is polar and switches.", "The steepest slope of a uniform reversal's energy against its polarisation, on the route where it's least, against the coercive fields along c of (111) HfO2 films with Ce, Y or Zr: 7.7 times as large on 5 values (mark 50%). This missed our marks. Films switch by nuclei and moving walls.", "Barriers have no measured values. Other dopants weren't checked, nor the effects of vacancies or strain.", "VASP's r²SCAN+rVV10 differs by 4% on 22 barriers (of 74 meV per formula unit on average).", "In undoped crystals, on 24 barriers (of 106 meV per formula unit on average), the differences from the RPA are 5% for r²SCAN+rVV10, 7% for r²SCAN, 5% for PBEsol, 9% for LDA and 12% for HSE06.", "The free path is searched twice, the second time harder, and the lower sound one is kept. ", "Our DFT code warns that the Berry phases' mesh is coarse, but 2×2×4 k-points changed 15 polarisations by 0.3% at most.", "Another quasi-random arrangement of the dopants changed 48 uniform barriers by 11% on average, and 37 meV per formula unit at most."], "starting_state": {"r²SCAN+rVV10": {"a_b_c_A": [5.248, 5.043, 5.073], "angles_deg": [90.0, 90.0, 89.9], "volume_per_cation_site_A3": 33.57, "by_element": {"Zn": {"coordination": 5.0, "bond_A": 2.084, "bader_charge_e": 1.37}, "Hf": {"coordination": 6.7, "bond_A": 2.128, "bader_charge_e": 2.73}, "Zr": {"coordination": 6.7, "bond_A": 2.144, "bader_charge_e": 2.69}, "O": {"coordination": 3.4, "bond_A": 2.134, "bader_charge_e": -1.35}}, "mean_anion_shifts_from_fluorite_A": {"tetragonal_along_a": 0.346, "polar_along_c": 0.27, "antipolar_along_c": 0.273}, "mean_stress_in_the_plane_GPa": 0.5}, "gap_eV": {"r²SCAN+rVV10": 3.95, "HSE06": 5.14}}, "uniform_reversal": {"by the tetragonal structure": {"motion": "The threefold oxygens go back through their fluorite sites, and the same layers end polar.", "barrier_meV_per_formula_unit": {"r²SCAN+rVV10": 47.4, "r²SCAN": 46.3, "PBEsol": 44.9, "LDA": 41.3, "HSE06": 45.0}, "polarisation_uC_per_cm2": {"r²SCAN+rVV10": 49.2, "r²SCAN": 47.4, "PBEsol": 49.8, "LDA": 51.8}, "steepest_slope_as_a_field_there_and_back_MV_per_cm": {"r²SCAN+rVV10": [11.2, 10.8], "r²SCAN": [11.1, 10.5], "PBEsol": [10.8, 10.3], "LDA": [10.7, 9.7]}, "reversed_state's_energy_meV_per_formula_unit": {"r²SCAN+rVV10": 10.4, "r²SCAN": 10.5, "PBEsol": 9.4, "LDA": 9.4}, "r²SCAN+rVV10": {"tetragonal_minimum": "yes", "polarisation_normal_to_the_film_uC_per_cm2": 28.7, "anions'_mean_travel_against_the_cations_A": 0.534, "effective_charge_of_an_anion_over_that_travel_e": -1.96, "images": {"charge_switched_uC_per_cm2": [0.0, 5.9, 12.0, 19.0, 27.7, 35.1, 44.1, 58.3, 71.7, 78.1, 85.2, 91.9, 98.3], "energy_meV_per_formula_unit": [0.0, 6.2, 19.9, 33.9, 40.0, 37.3, 34.1, 40.5, 47.4, 44.3, 32.7, 17.8, 10.4], "largest_force_left_eV_per_A": 0.03}}, "top": {"r²SCAN+rVV10": {"a_b_c_A": [5.212, 5.057, 5.078], "angles_deg": [89.8, 90.3, 90.2], "volume_per_cation_site_A3": 33.45, "by_element": {"Zn": {"coordination": 4.4, "bond_A": 2.041, "bader_charge_e": 1.38}, "Hf": {"coordination": 6.3, "bond_A": 2.118, "bader_charge_e": 2.73}, "Zr": {"coordination": 6.4, "bond_A": 2.138, "bader_charge_e": 2.69}, "O": {"coordination": 3.2, "bond_A": 2.127, "bader_charge_e": -1.36}}, "mean_anion_shifts_from_fluorite_A": {"tetragonal_along_a": 0.294, "polar_along_c": -0.113, "antipolar_along_c": -0.099}, "mean_stress_in_the_plane_GPa": -1.3}, "gap_eV": {"r²SCAN+rVV10": 4.32, "HSE06": 5.47}}}, "with the layers changing roles": {"motion": "The spacer layers turn polar as the polar ones turn into spacers. Halfway is the Pbcn structure, or the tetragonal one where the antipolar shift vanishes.", "barrier_meV_per_formula_unit": {"r²SCAN+rVV10": 55.9, "r²SCAN": 53.5, "PBEsol": 52.9, "LDA": 52.6, "HSE06": 52.4}, "polarisation_uC_per_cm2": {"r²SCAN+rVV10": 50.3, "r²SCAN": 48.0, "PBEsol": 50.6, "LDA": 52.8}, "steepest_slope_as_a_field_there_and_back_MV_per_cm": {"r²SCAN": [11.4, 9.8], "PBEsol": [11.4, 9.8], "LDA": [11.1, 9.6]}, "reversed_state's_energy_meV_per_formula_unit": {"r²SCAN+rVV10": 17.4, "r²SCAN": 17.1, "PBEsol": 18.1, "LDA": 20.0}, "no_field": "In r²SCAN+rVV10 the band takes another way, or is too irregular for one.", "antipolar_shift_near_halfway_A": {"r²SCAN+rVV10": 0.0, "r²SCAN": 0.01, "PBEsol": 0.01, "LDA": 0.0}, "r²SCAN+rVV10": {"polarisation_normal_to_the_film_uC_per_cm2": 29.3, "anions'_mean_travel_against_the_cations_A": 0.546, "effective_charge_of_an_anion_over_that_travel_e": -1.96, "images": {"charge_switched_uC_per_cm2": [0.0, 7.4, 17.0, 29.9, 26.3, 31.6, 44.7, 61.0, 72.6, 80.9, 88.0, 94.0, 100.6], "energy_meV_per_formula_unit": [0.0, 9.5, 32.0, 46.2, 44.8, 46.2, 41.3, 48.4, 55.8, 49.6, 35.7, 23.4, 17.4], "largest_force_left_eV_per_A": 0.07}}, "top": {"r²SCAN+rVV10": {"a_b_c_A": [5.235, 5.062, 5.08], "angles_deg": [89.7, 90.1, 89.8], "volume_per_cation_site_A3": 33.65, "by_element": {"Zn": {"coordination": 4.2, "bond_A": 2.029, "bader_charge_e": 1.37}, "Hf": {"coordination": 6.2, "bond_A": 2.116, "bader_charge_e": 2.73}, "Zr": {"coordination": 6.3, "bond_A": 2.137, "bader_charge_e": 2.69}, "O": {"coordination": 3.2, "bond_A": 2.126, "bader_charge_e": -1.36}}, "mean_anion_shifts_from_fluorite_A": {"tetragonal_along_a": 0.303, "polar_along_c": -0.117, "antipolar_along_c": 0.096}, "mean_stress_in_the_plane_GPa": 0.0}, "gap_eV": {"r²SCAN+rVV10": 4.27, "HSE06": 5.44}}}, "across the cation planes": {"motion": "The threefold oxygens go on through a plane of cations, by the Pbcm structure. That moves charge the opposite way to the other two routes.", "barrier_meV_per_formula_unit": {"r²SCAN+rVV10": 144.0, "r²SCAN": 155.2, "PBEsol": 145.7, "LDA": 144.7, "HSE06": 171.4}, "polarisation_uC_per_cm2": {"r²SCAN+rVV10": 66.6, "r²SCAN": 67.9, "PBEsol": 66.4, "LDA": 66.3}, "steepest_slope_as_a_field_there_and_back_MV_per_cm": {"r²SCAN+rVV10": [15.6, 15.3], "r²SCAN": [16.5, 16.0], "PBEsol": [16.4, 15.8], "LDA": [16.8, 16.3]}, "reversed_state's_energy_meV_per_formula_unit": {"r²SCAN+rVV10": 0.9, "r²SCAN": 0.9, "PBEsol": 0.6, "LDA": 0.6}, "r²SCAN+rVV10": {"polarisation_normal_to_the_film_uC_per_cm2": 38.9, "anions'_mean_travel_against_the_cations_A": 0.706, "effective_charge_of_an_anion_over_that_travel_e": -2.01, "images": {"charge_switched_uC_per_cm2": [0.0, 8.1, 18.6, 32.4, 48.5, 66.3, 84.5, 100.7, 114.6, 125.2, 133.3], "energy_meV_per_formula_unit": [0.0, 8.4, 33.9, 77.5, 123.5, 143.7, 124.4, 80.8, 36.7, 9.5, 0.9], "largest_force_left_eV_per_A": 0.06}}, "top": {"r²SCAN+rVV10": {"a_b_c_A": [5.276, 4.998, 5.006], "angles_deg": [91.3, 90.4, 90.1], "volume_per_cation_site_A3": 33.0, "by_element": {"Zn": {"coordination": 4.9, "bond_A": 2.045, "bader_charge_e": 1.36}, "Hf": {"coordination": 6.1, "bond_A": 2.115, "bader_charge_e": 2.72}, "Zr": {"coordination": 6.0, "bond_A": 2.123, "bader_charge_e": 2.67}, "O": {"coordination": 3.1, "bond_A": 2.105, "bader_charge_e": -1.35}}, "mean_anion_shifts_from_fluorite_A": {"tetragonal_along_a": 0.35, "polar_along_c": 0.614, "antipolar_along_c": 0.614}, "mean_stress_in_the_plane_GPa": 1.7}, "gap_eV": {"r²SCAN+rVV10": 3.76, "HSE06": 4.91}}}}, "easiest_uniform_route": {"r²SCAN+rVV10": "by the tetragonal structure", "r²SCAN": "by the tetragonal structure", "PBEsol": "by the tetragonal structure", "LDA": "by the tetragonal structure", "HSE06": "by the tetragonal structure"}, "lowest_free_path_found": {"search": "PET-MAD relaxed 14 paths, towards 3 reversed states. The one that was kept, by its r²SCAN+rVV10 top, began as the route by the tetragonal structure, taken as a moving front. It has 2 high summits in PET-MAD, of which r²SCAN+rVV10 refined 1.", "barrier_meV_per_formula_unit": {"r²SCAN+rVV10": 39.9, "r²SCAN": 39.2, "PBEsol": 37.2, "LDA": 33.5, "HSE06": 38.0}, "r²SCAN+rVV10": {"barrier_eV_per_cell": 1.28, "barrier_over_the_lowest_uniform_one": 0.84, "rows_of_oxygen_at_the_top": {"under a fifth of the way": 0, "on their way": 7, "over four fifths of the way": 1}}, "top": {"r²SCAN+rVV10": {"a_b_c_A": [5.212, 5.062, 5.082], "angles_deg": [89.7, 90.3, 90.1], "volume_per_cation_site_A3": 33.52, "by_element": {"Zn": {"coordination": 4.1, "bond_A": 2.006, "bader_charge_e": 1.36}, "Hf": {"coordination": 6.4, "bond_A": 2.122, "bader_charge_e": 2.73}, "Zr": {"coordination": 6.5, "bond_A": 2.142, "bader_charge_e": 2.69}, "O": {"coordination": 3.3, "bond_A": 2.13, "bader_charge_e": -1.36}}, "mean_anion_shifts_from_fluorite_A": {"tetragonal_along_a": 0.293, "polar_along_c": -0.09, "antipolar_along_c": -0.083}, "mean_stress_in_the_plane_GPa": -0.1}, "gap_eV": {"r²SCAN+rVV10": 4.37, "HSE06": 5.53}}}, "changes": {"from": "Hf0.5Zr0.5O2 with Zn on 3.12% of the cation sites and compensating vacancies on 1.56% of the O sites, stress-free", "the barrier to uniform reversal by the tetragonal structure, in meV per formula unit": {"r²SCAN+rVV10": 0.7, "r²SCAN": 0.4, "PBEsol": 0.5, "LDA": 0.8, "HSE06": 1.0, "methods_agree_on_the_sign": "too close to tell"}, "the barrier to uniform reversal with the layers changing roles, in meV per formula unit": "Not compared, as the two cases' bands pass by different structures halfway.", "the barrier to uniform reversal across the cation planes, in meV per formula unit": {"r²SCAN+rVV10": 2.7, "r²SCAN": 2.2, "PBEsol": 2.0, "LDA": 3.6, "HSE06": 1.1, "methods_agree_on_the_sign": "too close to tell"}, "the barrier on the lowest free path found, in meV per formula unit": {"r²SCAN+rVV10": 0.5, "r²SCAN": 0.1, "PBEsol": 0.5, "LDA": 0.5, "HSE06": 0.8, "methods_agree_on_the_sign": "too close to tell"}, "the polarisation that reverses by the tetragonal structure, in μC/cm²": {"r²SCAN+rVV10": -0.1, "r²SCAN": -0.3, "PBEsol": -0.3, "LDA": -0.2, "methods_agree_on_the_sign": "too close to tell"}, "the polarisation that reverses across the cation planes, in μC/cm²": {"r²SCAN+rVV10": 0.0, "r²SCAN": 0.1, "PBEsol": 0.1, "LDA": 0.0, "methods_agree_on_the_sign": "too close to tell"}}, "r²SCAN+rVV10_structure_at_the_top_by_the_tetragonal_structure": {"cell_A": [[10.423, 0.037, 0.003], [-0.063, 10.113, 0.003], [-0.063, 0.037, 10.155]], "fractional_positions": {"Zn": "0.0054 0.0176 0.0408", "Hf": "0.9905 0.0034 0.5280; 0.0072 0.2371 0.7815; 0.9906 0.4940 0.5164; 0.0091 0.7562 0.2665; 0.2339 0.2459 0.5293; 0.2428 0.7497 0.5247; 0.5037 0.2507 0.2782; 0.5082 0.2547 0.7783; 0.4898 0.5092 0.0337; 0.4872 0.5047 0.5233; 0.5068 0.7482 0.2822; 0.7411 0.0127 0.7629; 0.7484 0.2389 0.0226; 0.7483 0.2458 0.5139; 0.7404 0.7423 0.0331", "Zr": "0.0071 0.2419 0.2696; 0.9871 0.5079 0.0267; 0.0171 0.7310 0.7614; 0.2564 0.0047 0.2728; 0.2581 0.0062 0.7816; 0.2440 0.2496 0.0241; 0.2505 0.5072 0.2762; 0.2626 0.5049 0.7802; 0.2405 0.7531 0.0252; 0.4951 0.0073 0.0287; 0.4871 0.0126 0.5268; 0.5148 0.7487 0.7776; 0.7559 0.9956 0.2653; 0.7514 0.4980 0.2749; 0.7546 0.4997 0.7698; 0.7533 0.7498 0.5253", "O": "0.1526 0.1328 0.1584; 0.1010 0.1137 0.4014; 0.1391 0.1090 0.6504; 0.1070 0.1097 0.9036; 0.0859 0.3668 0.1240; 0.1559 0.3638 0.3797; 0.0757 0.3468 0.6203; 0.1671 0.3487 0.8630; 0.1396 0.6248 0.1467; 0.0982 0.6180 0.3957; 0.1474 0.6136 0.6472; 0.1113 0.6053 0.8960; 0.0946 0.8707 0.1267; 0.1652 0.8572 0.3708; 0.0879 0.8514 0.6136; 0.1550 0.8530 0.8659; 0.3985 0.1404 0.1461; 0.3503 0.1404 0.3971; 0.3898 0.1439 0.6484; 0.3584 0.1380 0.8978; 0.3337 0.3992 0.1254; 0.4077 0.3956 0.3742; 0.3300 0.3958 0.6220; 0.4147 0.3946 0.8822; 0.3921 0.6431 0.1478; 0.3513 0.6384 0.3948; 0.3998 0.6413 0.6448; 0.3598 0.6402 0.8968; 0.3407 0.8970 0.1232; 0.4137 0.8946 0.3780; 0.3360 0.8956 0.6255; 0.4167 0.8935 0.8770; 0.6455 0.1178 0.1451; 0.6024 0.1197 0.3955; 0.6387 0.1380 0.6447; 0.6038 0.1172 0.8937; 0.5872 0.3648 0.1338; 0.6505 0.3663 0.3882; 0.5851 0.3876 0.6466; 0.6667 0.3573 0.8809; 0.6374 0.6186 0.1565; 0.6011 0.6224 0.4074; 0.6532 0.6381 0.6582; 0.6083 0.6173 0.9061; 0.5931 0.8648 0.1357; 0.6625 0.8615 0.3830; 0.5969 0.8861 0.6408; 0.6799 0.8654 0.8856; 0.8923 0.1353 0.1453; 0.8524 0.1220 0.3962; 0.8882 0.1308 0.6437; 0.8532 0.1233 0.8892; 0.8338 0.3901 0.1233; 0.9014 0.3754 0.3779; 0.8301 0.3891 0.6215; 0.9150 0.3911 0.8734; 0.8890 0.6303 0.1548; 0.8477 0.6205 0.4043; 0.9007 0.6201 0.6460; 0.8634 0.6534 0.8976; 0.8466 0.8793 0.1293; 0.9082 0.8765 0.3910; 0.8532 0.8775 0.6614"}}, "run_times": ["tighter r²SCAN+rVV10 relaxations of the phases in our DFT code, 6 runs (95 atoms): 65 to 311 s each on 8 vCPUs (AMD EPYC 9755, Intel Xeon).", "one route's r²SCAN+rVV10 relaxations and elastic bands in our DFT code, with starts and steps from PET-MAD, 3 runs (95 atoms): 979 to 1,230 s each on 8 vCPUs (AMD EPYC 9755).", "a search for paths with PET-MAD, and its r²SCAN+rVV10 saddles in our DFT code, 2 runs (95 atoms): 1,463 to 2,096 s each on 16 vCPUs (AMD EPYC 9755).", "r²SCAN+rVV10 single points in our DFT code, with a search for lower electronic states and Bader charges (95 atoms): 2,291 s on 8 vCPUs (AMD EPYC 9755).", "the phases, bands and saddle relaxed again in r²SCAN, in our DFT code, with steps from PET-MAD (95 atoms): 3,191 s on 8 vCPUs (AMD EPYC 9755).", "tighter r²SCAN relaxations of the phases in our DFT code (95 atoms): 299 s on 8 vCPUs (AMD EPYC 9755).", "r²SCAN single points in our DFT code, with a search for lower electronic states (95 atoms): 1,066 s on 8 vCPUs (AMD EPYC 9755).", "the phases, bands and saddle relaxed again in PBEsol, in our DFT code, with steps from PET-MAD (95 atoms): 1,691 s on 8 vCPUs (AMD EPYC 9755).", "tighter PBEsol relaxations of the phases in our DFT code (95 atoms): 349 s on 8 vCPUs (AMD EPYC 9755).", "PBEsol single points in our DFT code, with a search for lower electronic states (95 atoms): 205 s on 8 vCPUs (AMD EPYC 9755).", "the phases, bands and saddle relaxed again in LDA, in our DFT code, with steps from PET-MAD (95 atoms): 1,894 s on 8 vCPUs (AMD EPYC 9755).", "tighter LDA relaxations of the phases in our DFT code (95 atoms): 176 s on 8 vCPUs (AMD EPYC 9755).", "LDA single points in our DFT code, with a search for lower electronic states (95 atoms): 208 s on 8 vCPUs (AMD EPYC 9755).", "HSE06 single points in our DFT code, with a search for lower electronic states (95 atoms): 73 s on one H100.", "r²SCAN+rVV10 single points in our DFT code, with a search for lower electronic states and Berry phases (95 atoms): 2,373 s on 8 vCPUs (AMD EPYC 9755).", "r²SCAN single points in our DFT code, with a search for lower electronic states and Berry phases (95 atoms): 2,411 s on 8 vCPUs (AMD EPYC 9755).", "PBEsol single points in our DFT code, with a search for lower electronic states and Berry phases (95 atoms): 675 s on 8 vCPUs (AMD EPYC 9755).", "LDA single points in our DFT code, with a search for lower electronic states and Berry phases (95 atoms): 621 s on 8 vCPUs (AMD EPYC 9755)."]}